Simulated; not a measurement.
{"formula": "Ag2Au2Ge", "space_group": "C2/m", "property": "electric field gradients and quadrupole couplings", "method": {"name": "r²SCAN", "program": "dft", "known_error": "These runs use's own PAW data, which differ from the ground state's."}, "notes": ["The gradients are for atoms at rest. Vzz is the tensor's principal value of largest size. A coupling is the size of eQVzz/h, for the isotope's tabulated quadrupole moment Q (Stone, IAEA, INDC(NDS)-0833, 2021). A site's number counts its element's sites in the structure's order.", "Spin–orbit coupling is left out, which can move the gradients at and beside Au. In our tests it moved some heavy elements' by next to nothing, and Bi's in Bi₂Se₃ by over half."], "caution": "Some of these results are doubtful; see the notes after them.", "structure": {"cell": {"a": 9.317, "b": 4.461, "c": 8.597, "beta": 97.25}, "sites": [["Ag", "4i", 0.044, 0, 0.3465], ["Ag", "4i", 0.1584, 0, 0.0341], ["Au", "4i", 0.3493, 0, 0.4352], ["Au", "4i", 0.4691, 0, 0.1496], ["Ge", "4i", 0.256, 0, 0.7259]], "relaxed_in": "r²SCAN", "starting_structure": "a calculated one from the Alexandria database"}, "values": {"sites": {"Ag1": {"Vzz_1e21_V_per_m2": 2.56, "asymmetry": 0.76}, "Ag2": {"Vzz_1e21_V_per_m2": 4.13, "asymmetry": 0.0}, "Au1": {"Vzz_1e21_V_per_m2": -4.48, "asymmetry": 0.54, "Vzz_axis": "at 78° to its shortest bond (to Ge)", "isotope": "197Au", "quadrupole_coupling_size_MHz": 59.3, "highest_NQR_line_MHz": 31.1}, "Au2": {"Vzz_1e21_V_per_m2": -8.71, "asymmetry": 0.08, "Vzz_axis": "along c (towards a neighbouring Au)", "isotope": "197Au", "quadrupole_coupling_size_MHz": 115, "highest_NQR_line_MHz": 57.6}, "Ge": {"Vzz_1e21_V_per_m2": -3.75, "asymmetry": 0.17, "isotope": "73Ge", "quadrupole_coupling_size_MHz": 17.8, "highest_NQR_line_MHz": 2.95}}}, "ground_state": {"method": "r²SCAN", "program": "dft", "energy_above_hull_meV_per_atom": 128, "magnetic_order": "none"}, "notes_on_the_results": {"notes": ["By Löwdin's projections in the DFT code, Au1's d orbitals hold 9.69 electrons, and dxy + dx²−y² − (dxz + dyz)/2 − dz² is −0.03, with z along the axis of Vzz; Au2's d orbitals hold 9.73 electrons, and dxy + dx²−y² − (dxz + dyz)/2 − dz² is +0.01, with z along the axis of Vzz. These counts move charge from anions to cations, so they compare only between sites with like neighbours, and to about 0.03 electron. A positive imbalance makes Vzz more positive, but uneven p orbitals, which aren't counted, often outweigh it.", "The gradient at Au1 and Au2 is less sure than the known error says. Those of linear gold(I) were 11 to 38% too small, and those of square-planar gold(III) up to 1.9 mm/s off, most of all where the measured one is near zero.", "At Ag1, Ag2 and Ge, a coarser mesh of k-points may change the gradient by up to a quarter, or by 0.04 × 10²¹ V/m² where it is small."]}, "run_times": {"this_property": ["r²SCAN single point with electric field gradients (10 atoms, 2,160 k-points): 1.9 min on 16 vCPUs (Intel Xeon).", "r²SCAN single point with electric field gradients on a coarser k-mesh as a check (10 atoms, 1,176 k-points): 33 s on 16 vCPUs (Intel Xeon).", "r²SCAN single point (10 atoms, 540 k-points): 24 s on 16 vCPUs (Intel Xeon).", "Together these used 45 vCPU-minutes."]}}